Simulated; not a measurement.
{"formula": "MgPt2In", "space_group": "P4/mmm", "property": "optical response and colour of a metal", "method": {"name": "r²SCAN", "program": "dft", "known_error": "In our tests on 21 metals, its reflectance near 633 nm missed the measured one by 4 percentage points in the median, but by 19 to 28 in copper, TiN and AuAl₂, and in an earlier test by 38 in VN."}, "notes": ["The spectrum is that of independent particles, without local fields or spin–orbit coupling. The free electrons' damping isn't calculated, but taken as 0.1 eV. The transitions between bands are smeared by 0.1 eV, and their lifetimes, which would smooth peaks and dips, are left out.", "A reflectance is a flat surface's at normal incidence, and the colour is that of its mirror reflection in daylight. They and ε are means over polarisations. The film is free-standing and has that mean ε, and the sunlight is AM1.5G. The sphere is far smaller than the wavelength, and a value for a range is a mean over photon energy. The dip is the lowest clear local minimum from 390 to 750 nm, and its place is only rough.", "The lowest plasmon is taken as the first energy at which ε₁ rises through zero with an ε₂ under 2, or under 5 if that zero is sharp. The strongest peak of energy loss can lie far higher. Over 8 eV ε₁ often grazes zero, so the plasmon can be many eV wide, and another zero could have counted. Its energy hasn't been tested against measurement."], "caution": "The crystal's structure or ground state is in some doubt; see the notes after the results.", "structure": {"cell": {"a": 4.185, "c": 3.77}, "sites": [["Mg", "1a", 0, 0, 0], ["Pt", "2e", 0, 0.5, 0.5], ["In", "1c", 0.5, 0.5, 0]], "relaxed_in": "r²SCAN", "starting_structure": "a calculated one from the Alexandria database"}, "values": {"unscreened_plasma_energy_of_free_electrons_eV": 7.2, "least_unscreened_plasma_energy_over_polarisations_eV": 6.04, "polarisation_of_plasmon_and_onset": "along c", "lowest_plasmon_eV": 13.67, "interband_onset_eV": null, "reflectance_percent": {"450 nm": 55, "550 nm": 52, "633 nm": 56, "650 nm": 57}, "permittivity_at_633_nm": {"ε1": -2.5, "ε2": 13}, "dip_in_reflectance": {"wavelength_nm": 510, "reflectance_percent": 50}, "interband_ε2": {"0.5 eV": 26, "0.75 eV": 17, "1 eV": 13, "1.25 eV": 13, "1.5 eV": 12, "2 eV": 13, "3 eV": 13, "5 eV": 6.2}, "plasmonic_quality_−ε1/ε2_at_633_nm": 0.19, "colour_CIELAB": {"L*": 77, "a*": 4, "b*": -1, "C*": 5}, "sunlight_absorbed_by_an_opaque_piece_percent": 35, "daylight_through_a_10_nm_film_percent": 31, "width_of_hyperbolic_range_eV": 0.0, "absorption_of_a_small_sphere_in_water_um2_per_um3": {"400 to 700 nm": 18, "700 to 1350 nm": 5.9}, "mean_interband_ε2_from_800_to_2500_nm": 15}, "ground_state": {"method": "r²SCAN", "program": "dft", "energy_above_hull_meV_per_atom": 20, "magnetic_order": "none"}, "notes_on_the_results": {"notes": ["The DFT code found the electrons' ground state again for the spectrum, with its own PAW datasets, at the structure that an earlier build had relaxed. The spectrum's ε₁ includes, at each photon energy, the part from the empty bands above those that are summed, and from the atoms' cores where their datasets allow that.", "The free electrons' plasma energy is 7.20 eV (6.0 across c and 9.1 along c). The plasmon is given for light polarised along c, where the crystal conducts best. That polarisation's ε₁ first rises through zero at 4.90 eV, but with an ε₂ of 5.5 that is too damped to count as a plasmon. The lowest zero that is sharp, or has little loss, is the plasmon at 13.67 eV.", "Up to 8 eV, the mean ε₂ of the transitions between bands has a local peak of 16 at 2.7 eV. For light polarised along c, the ε₂ of the transitions between bands is already over 1 at 0.3 eV, the lowest energy that is looked at, so no onset is given. A clear window, in which it stays under 1 just above the plasmon, is looked for only where the plasmon lies under 5 eV.", "At 633 nm, by axis, ε is 1.5 + 16i across c and −10 + 8.1i along c. Depending on the polarisation, it reflects 48% across c and 71% along c, a contrast of 23 points.", "The absorption of a small sphere of it in water has no strong, clear peak between 0.5 and 5 eV, but rises to 62 μm² per μm³ by 5 eV. The sphere's plasmon needs ε₁ near −3.5 and a small ε₂.", "From 1.77 eV to 2.72 eV, ε₁ is negative for one polarisation and positive for another, and that is the widest of several such stretches. But to count as hyperbolic it has to be larger in size than ε₂ in both, and no such range is 0.05 eV wide. Within that stretch it comes nearest at 1.99 eV, where ε is 1.5 + 16i across c and −9.6 + 8.4i along c.", "ε₁ only grazes zero at the plasmon of 13.67 eV, so a small change in ε₁ would remove that crossing. At energies just above the plasmon it stays under 0.03, and it turns negative again at 14.23 eV. Its widest positive stretch after that is from 16.08 eV to the spectrum's end, at 24.00 eV.", "The remaining notes are on the crystal's structure and ground state.", "The crystal's relaxation began in space group Cmmm with 4 atoms in the primitive cell, and ended within 0.03 Å of the higher symmetry of space group P4/mmm.", "Learned potentials relaxed some other structures of this formula and put them higher, and DFT didn't calculate them, so one may still be lower."]}, "run_times": {"this_property": ["r²SCAN single point with independent-particle optics (4 atoms, 864 k-points, 32 empty bands, k·p interpolation between the k-points): 14 s on 16 vCPUs (Intel Xeon)."]}}